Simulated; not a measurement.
{"formula": "Pd2ZrGa", "space_group": "Fm-3m", "property": "surface energy and work function", "of": {"face": "(1 0 0)", "termination": "half a plane of Pd, with ZrGa at 1.60 Å beneath it as cut"}, "method": {"name": "r²SCAN on a slab", "program": "dft", "known_error": "In our r²SCAN tests, work functions were 0.2 eV too low on average and up to 0.7 (37 faces of 16 crystals), and five elements' mean surface energies within 21% of measurement; compounds' are untested."}, "notes": ["The surface stress is rough: in our test on one face of a metal, it went from 0.8 to 1.9 N/m with the mesh and the thickness.", "The cut leaves half of one plane on each side, and a face that ends in a whole plane can have very different values.", "The cut breaks 19.5 Pd–Ga (2.78 Å), 19.5 Pd–Pd (3.21 Å), 19.5 Pd–Zr (2.78 Å) and 9.7 Zr–Ga (3.21 Å) bonds per nm², for the two new faces together.", "The slab is bare and stoichiometric. A learned potential (PET-OMat) chose its cut and starting positions, from which r²SCAN relaxed it, with its middle held. A reconstruction may have been missed, and no other thickness was tried."], "values": {"surface_energy_J_per_m2": 1.76, "work_function_eV": 4.22, "tensile_surface_stress_averaged_over_directions_N_per_m": 2.5, "outer_atoms_move_out_from_slab_middle_A": {"Pd": -0.26}}, "structure": {"cell": {"a": 6.411}, "sites": [["Pd", "8c", 0.25, 0.25, 0.25], ["Zr", "4a", 0, 0, 0], ["Ga", "4b", 0.5, 0.5, 0.5]], "relaxed_in": "r²SCAN", "starting_structure": "a calculated one from the Materials Cloud three-dimensional crystals database, as copied in the data set Massive Atomic Diversity", "slab": {"atoms": 40, "thickness_A": 16.0, "surface_cell": {"a": 4.53, "b": 9.07, "gamma": 90.0}}}, "ground_state": {"method": "r²SCAN", "program": "dft", "energy_above_hull_meV_per_atom": 52, "magnetic_order": "none"}, "notes_on_the_results": {"notes": ["Another cut of this face gives 1.76 J/m², as the mean of its two sides.", "Another cut of this face gives 1.8 J/m², as the mean of its two sides.", "The remaining notes are on the crystal's structure and ground state.", "Another structure of this formula, one from Alexandria in space group P6_3/mmc, lies 37 meV per atom below the crystal."]}, "run_times": {"this_property": ["The learned potential PET-OMat, first guess at the structure, which DFT may not use (4 atoms): 6 s on 4 vCPUs (Intel Xeon).", "The learned potential PET-OMat, screening and relaxations of candidate slabs, 3 runs (at most 112 atoms): from 30 s (1 face) to 86 s (8 faces) on 16 vCPUs, summing to 2.6 min.", "r²SCAN relaxation in a fixed cell, 6 runs (cell with vacuum): from 15 s (20 atoms, 64 k-points, 4 steps) to 2.1 min (40 atoms, 32 k-points, 6 steps) on 16 vCPUs (AMD EPYC), summing to 5.8 min.", "r²SCAN single point, 5 runs (cell with vacuum): from 21 s (20 atoms, 144 k-points) to 1.9 min (40 atoms, 72 k-points) on 16 vCPUs (AMD EPYC), summing to 5.2 min.", "r²SCAN single point, 6 runs: from 32 s (4 atoms, 3,024 k-points) to 1.9 min (8 atoms, 1,512 k-points) on 4 vCPUs (AMD EPYC), summing to 6.4 min.", "Together these used 4.0 vCPU-hours.", "These runs were for 6 cuts of its faces together."]}}